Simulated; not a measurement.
{"formula": "Na2Mn(NH2)4", "space_group": "P2_1/c", "property": "effective masses", "method": {"name": "r²SCAN without spin–orbit coupling or phonons, as the bare bands' conductivity masses, averaged over each edge's carriers at 300 K", "program": "The DFT code and BoltzTraP2 26.3.1", "known_error": "We have no test on magnets or on bands as narrow as its holes', whose masses depend strongly on the functional, and whose real carriers often hop as small polarons."}, "notes": ["A carrier's mass is the harmonic mean over directions.", "The distance to the next band is the least at one k-point, among the states within 0.1 eV of the edge.", "The moments are held in their order, which a real crystal may have lost at 300 K. Another order, even of nearly the same energy, can halve or double a heavy mass.", "Values are capped at 50 mₑ. A heavier mass is only rough, and the interpolation's noise can make it far too light.", "The remaining notes are on the crystal's structure and ground state.", "r²SCAN can choose the wrong magnetic order, or give one to a crystal that really has none."], "caution": "Some of these results are doubtful; see the notes after them.", "values": {"electron_mass_mₑ": 0.46, "electron_masses_by_direction_mₑ": {"at 4° from the normal to the ab plane": 0.42, "along b": 0.45, "at 4° from a": 0.51}, "electron_density_of_states_mass_mₑ": 0.46, "effective_density_of_conduction_states_at_300_K_per_cm3": 7.7e+18, "conduction_bottom_at": "Γ", "distance_to_the_next_conduction_band_of_its_spin_eV": 0.7, "hole_mass_mₑ": 5.1, "hole_masses_by_direction_mₑ": {"at 3° from the normal to the ab plane": 2.0, "at 3° from a": 12, "along b": "over 50"}, "hole_density_of_states_mass_mₑ": 9.2, "effective_density_of_valence_states_at_300_K_per_cm3": 7e+20, "valence_top_at": "Γ", "distance_to_the_next_valence_band_of_its_spin_eV": 0.0}, "structure": {"cell": {"a": 6.129, "b": 14.361, "c": 7.05, "beta": 115.91}, "sites": [["Na", "4e", 0.2183, 0.1488, 0.3626], ["Na", "4e", 0.2499, 0.5591, 0.0367], ["Mn", "4e", 0.261, 0.1165, 0.8386], ["N", "4e", 0.0065, 0.2126, 0.6437], ["N", "4e", 0.0695, 0.513, 0.2849], ["N", "4e", 0.4604, 0.16, 0.1532], ["N", "4e", 0.5048, 0.0861, 0.7021], ["H", "4e", -0.0025, 0.7483, 0.9827], ["H", "4e", 0.0525, 0.4967, 0.6544], ["H", "4e", 0.1654, 0.7191, 0.871], ["H", "4e", 0.1902, 0.5578, 0.3918], ["H", "4e", 0.3653, 0.6695, 0.3251], ["H", "4e", 0.3606, 0.6347, 0.7368], ["H", "4e", 0.417, 0.225, 0.1847], ["H", "4e", 0.4098, 0.5271, 0.7199]], "relaxed_in": "r²SCAN", "starting_structure": "a calculated one from the Materials Project"}, "ground_state": {"method": "r²SCAN", "program": "dft", "energy_above_hull_meV_per_atom": 8, "magnetic_order": "antiferromagnetic"}, "notes_on_the_results": {"notes": ["Holes, whose edge lies at Γ: 2.00 mₑ at 3° from the normal to the ab plane, 12.5 at 3° from a and 75 along b, with a harmonic mean of 5.06. Their density-of-states mass, with all bands and valleys, is 9.23 mₑ. At the edge's own wavevector, the next band of its spin lies 0.01 eV lower. Among the states within 0.1 eV of the edge, that vertical distance falls to zero.", "The gap of these bands, 1.74 eV, is well under HSE06's, 2.94, so their edges may be other states than the real ones, or have other shapes.", "The remaining notes are on the crystal's structure and ground state.", "Without a U, the gap in r²SCAN of a compound with moments on an open d shell can be several times too narrow."]}, "run_times": {"this_property": ["r²SCAN single point with band energies, 7 runs (60 atoms, 84 k-points, spin-polarised): from 60 s (bands at 1 k-point) to 6.4 min (bands at 169 k-points) on 16 vCPUs, summing to 26 min.", "BoltzTraP2, band interpolation and Boltzmann transport (60 atoms, 12 bands, 423 irreducible k-points): 14 s on 4 vCPUs (AMD EPYC).", "Together these used 6.9 vCPU-hours."]}}